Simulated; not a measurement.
{"material": "amorphous Zr₇₉Nb₂₁", "nominal_atomic_percent": {"Nb": 21.0, "Zr": 79.0}, "how_its_cells_were_made": "The learned potential PET-MAD-S 1.6 cooled 6 melts of about 100 atoms (starting temperature 1800 to 2000 K) at 43 to 140 K/ps, with its pressure corrected to DFT's, to 45% of their starting temperature, and then to 300 K in a few ps. VASP, in r²SCAN at one k-point, without spin, then relaxed each glass's atoms and volume at 0 K. So fast a quench leaves more disorder than a real glass has, and the composition may really crystallise or unmix.", "cells": 4, "density": {"method": "The volume that VASP's r²SCAN gave after the learned potential's quench.", "known_error": "Against 31 measured amorphous metals it was 3% high on average, and its root-mean-square error in a change was 9%.", "g_per_cm3": 6.83}, "resistivity": {"method": "Calculated by the Kubo–Greenwood formula, in r²SCAN without spin, by our plane-wave PAW DFT code, at 500 eV on a shifted 3×3×3 mesh. The formula's delta function is broadened to a half-width of 0.1 eV at 1/e of its height. The cells' conductivities are averaged over the axes and then over the cells. The structure is VASP's relaxed one, with no thermal motion, so the temperature enters only by the Fermi function. Spin–orbit coupling, localisation beyond the cell, and a real sample's impurities, voids and surfaces are left out.", "known_error": "It narrowly missed our bar on 93 measured amorphous metals with under 40% of Mn, Fe and Co. It was about 10% low on average, and the root-mean-square error of the logarithm was 26% (32% among films), against 53% for one constant. By a split made afterwards, the 71 that are based on transition metals give 21% against 28%, with 83% of clearly different pairs in the right order, where our bar is 85%. All ten that measure over 300 µΩ cm came out at 0.4 to 0.7 of that. Only one of the 93 held nitrogen, and none was a boride or phosphide of an early transition metal.", "numerical_tests": "In tests on other cells, a 4×4×4 mesh moved seven resistivities by −2 to +7%. In PBEsol, 200 atoms moved three glasses' by about 1%, and raised a better conductor's by 19%. Our own sum on VASP's matrix elements agreed within 3% in three cells, in r²SCAN and PBEsol.", "cautions": ["Some of these results are doubtful; see the notes after them."], "at_300_k_microohm_cm": 136.0, "its_standard_error_over_the_cells": 2.0, "by_cell_microohm_cm": {"1": 130.0, "2": 141.0, "3": 137.0, "4": 138.0}, "at_other_broadenings_microohm_cm": {"0.05 eV": 140.0, "0.2 eV": 134.0, "0.4 eV": 129.0}, "notes_on_the_results": {"cautions": ["In cells 1, 2 and 3, Bragg reflections are stronger than in most of our glasses, and such partial order can lower the resistivity.", "In cell 2, the program found no broadening at which the conductivity is level at 300 K.", "Among the checked alloys that were calculated at 100 to 200 µΩ cm, one constant did as well as this method (22%), so a small difference from another such alloy may not be real."]}}, "thermal_conductivity": {"method": "The electrons' part is from the same Kubo–Greenwood sums, in r²SCAN without spin, by our plane-wave PAW DFT code. The vibrations' part is by the harmonic theory of Allen and Feldman, in r²SCAN without spin, by our plane-wave PAW DFT code. That relaxed the atoms of cells 1 and 2 again, and found the force constants by perturbation theory, at 500 eV and Γ with the levels smeared by 0.2 eV. They were interpolated to 4×4×4 wavevectors, and the theory's delta function was given a standard deviation of 0.42 to 0.44 meV. The structure is frozen at every temperature. Anharmonicity and the long free paths of sound waves are left out.", "known_error": "It failed our check on 17 totals from laboratories, with a root-mean-square error of the logarithm of 44%, against 42% for a guess from one resistivity for all. Without one paper's three Fe–Sn films, whose values are indirect, those are 27 and 39%. By a split made afterwards, the seven non-magnetic ones, all bulk glasses of Zr or Pd, give 9 and 15%, but are too few to judge by. The electrons' part has the resistivity's error. In five non-magnetic glasses the vibrations' part was 0.4 to 0.8 of what the measured total leaves after the Wiedemann–Franz law. Only room temperature was compared.", "cautions": ["Some of these results are doubtful; see the notes after them."], "total_at_300_k_w_per_m_k": 6.04, "electrons_part_at_300_k_w_per_m_k": 5.42, "their_lorenz_number_v2_per_k2": 2.46e-08, "vibrations_part_at_300_k_w_per_m_k": 0.62, "total_by_temperature_w_per_m_k": {"100 K": 2.31, "150 K": 3.27, "200 K": 4.19, "250 K": 5.11, "300 K": 6.04, "400 K": 7.9, "500 K": 9.78, "600 K": 11.7}, "notes_on_the_results": {"cautions": ["In cell 1, some interpolated modes away from Γ are imaginary, and are left out."]}}, "thermopower": {"method": "The same Kubo–Greenwood sums, in r²SCAN without spin, by our plane-wave PAW DFT code.", "known_error": "It isn't converged in the mesh or the broadening, and halving or doubling that flipped its sign in about a third of 270 alloys. In three papers' nine glasses, eight of them based on Ca or Ga, its sign was right, and its root-mean-square error was 4 µV/K, against 6 for guessing zero. It didn't follow their changes with composition.", "at_300_k_microvolt_per_k": 0.0, "its_standard_error_over_the_cells": 0.5, "at_other_broadenings_microvolt_per_k": {"0.05 eV": -1.6, "0.2 eV": 1.7}}, "density_of_states": {"method": "Our sums over the same levels, in r²SCAN without spin, by our plane-wave PAW DFT code, each broadened by exp(−x²/s²) with s = 0.15 eV, and counting both spins.", "known_error": "It wasn't checked against measurements. A measured Sommerfeld coefficient is larger than the bare one, by the electrons' coupling to vibrations and spins.", "at_the_fermi_level_per_ev_and_atom": 1.1, "bare_sommerfeld_coefficient_mj_per_k2_and_mole_of_atoms": 2.7, "by_depth_below_the_fermi_level_per_ev_and_atom": {"0.5 eV": 1.38, "1 eV": 1.43, "1.5 eV": 1.22, "2 eV": 0.99, "2.5 eV": 1.18, "3 eV": 0.97, "3.5 eV": 0.28, "4 eV": 0.21, "4.5 eV": 0.12, "5 eV": 0.07, "5.5 eV": 0.04, "6 eV": 0.0, "6.5 eV": 0.0, "7 eV": 0.0, "7.5 eV": 0.0, "8 eV": 0.0}}, "thermodynamics": {"method": "Our harmonic sums over the modes of cells 1 and 2, in r²SCAN without spin, by our plane-wave PAW DFT code, at constant volume and with no part for electrons or spins.", "known_error": "They weren't checked against measurements. They leave out anharmonicity, expansion, the glass transition and the configurational entropy.", "heat_capacity_j_per_g_k": {"100 K": 0.204, "150 K": 0.238, "200 K": 0.252, "250 K": 0.259, "300 K": 0.263, "400 K": 0.267, "500 K": 0.269, "600 K": 0.27}, "vibrational_entropy_at_300_k_j_per_k_and_mole_of_atoms": 40.1, "zero_point_energy_mev_per_atom": 23.7}, "notes_on_the_results": {"remarks": ["4 of the 6 melts showed Bragg peaks at first, and ended amorphous only when cooled again, faster.", "2 of the 6 melts ended with crystallites or stacked layers, and are left out."]}, "run_times": ["r²SCAN ground state and Kubo–Greenwood sums in our DFT code, 4 runs (97 to 103 atoms): 335 to 418 s each on 16 vCPUs (AMD EPYC).", "r²SCAN relaxation, perturbation theory and Allen–Feldman sums in our DFT code, 2 runs (97 to 103 atoms): 3,509 to 4,020 s each on 16 vCPUs (AMD EPYC)."]}